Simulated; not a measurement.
{"formula": "ZnMnO3", "space_group": "Pnma", "property": "Bader charges", "method": {"name": "r²SCAN+U (U = 1.7 eV on Mn), with Bader's analysis of the density", "program": "our DFT code", "known_error": "In our tests on over 100 crystals, our DFT code's and VASP's mean charges of an element differed by 0.01 e in the median, and by about 0.3 e at most, in perchlorates, where our DFT code's match a calculation with all the electrons."}, "notes": ["A Bader charge is not an oxidation state: in a salt it's usually smaller, and in an alloy it also counts how the atoms share the space.", "Our own script averages the atoms' charges, and gives any maximum of the density on a bond between two like atoms of a non-metal or metalloid to those atoms.", "The remaining notes are on the crystal's structure and ground state.", "In our tests on oxides, the gap in r²SCAN with a U missed measured ones by 0.5 eV on average, and was about as often too wide as too narrow.", "r²SCAN+U can choose the wrong magnetic order, or give one to a crystal that really has none."], "values": {"mean_charges_e": {"Zn": 1.39, "Mn": 2.03, "O": -1.14}, "mean_basin_volumes_Å3": {"Zn": 8.5, "Mn": 6.6, "O": 10.3}}, "structure": {"cell": {"a": 5.081, "b": 7.271, "c": 4.986}, "sites": [["Zn", "4c", 0.0453, 0.25, 0.4936], ["Mn", "4a", 0, 0, 0], ["O", "4c", 0.4402, 0.25, 0.6175], ["O", "8d", 0.1884, 0.562, 0.684]], "relaxed_in": "r²SCAN+U (U = 1.7 eV on Mn)", "starting_structure": "a calculated one from the Materials Project"}, "ground_state": {"method": "r²SCAN+U", "program": "our DFT code", "energy_above_hull_meV_per_atom": 95, "magnetic_order": "antiferromagnetic"}, "notes_on_the_results": {"notes": ["The remaining notes are on the crystal's structure and ground state.", "Another structure of this formula, one from the Materials Project in space group R-3, lies 88 meV per atom below the crystal."]}, "run_times": {"this_property": ["Our DFT code, r²SCAN+U single point with Bader charges (20 atoms, 216 k-points, spin-polarised): 90 s on 16 vCPUs (Intel Xeon)."]}}